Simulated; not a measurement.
{"formula": "K2LiAgF6", "space_group": "Fm-3m", "property": "magnetic ground state among collinear orders", "method": {"name": "r²SCAN", "program": "dft", "known_error": "On insulators without a U in our tests, it told rightly whether a magnet has a net moment or is an antiferromagnet in 124 of 135, missed measured ordered moments by 0.4 μB on average, and gave an order to 9 of 22 that really have none. Its competing phases and elements may have used any of our builds. Put on one zero, their energies agreed within 0.13 meV per atom in nine of ten, but about one magnetic run in fifty ended in another state."}, "notes": ["The moments are spins alone, and a site's is that within a sphere whose radius is about 0.4 of its atom's shortest bond."], "caution": "Some of these results are doubtful; see the notes after them.", "values": {"magnetic_order": "antiferromagnetic", "kind_of_order_is_decided_in_this_method": true, "net_moment_μB_per_formula_unit": 0.0, "site_moments_μB": {"Ag": [0.95, -0.95], "F": [0.16, -0.16]}, "list_of_orders": [{"order": "the ground state's order (spins opposed in 2/3 of the Ag–Ag pairs at 5.77 Å)", "energy_meV_per_magnetic_atom": -12.6}, {"order": "spins opposed in half of the Ag–Ag pairs at 5.77 Å", "energy_meV_per_magnetic_atom": -9.7}, {"order": "parallel spins", "energy_meV_per_magnetic_atom": 0}, {"order": "no moments", "energy_meV_per_magnetic_atom": 570}]}, "structure": {"cell": {"a": 8.163}, "sites": [["K", "8c", 0.25, 0.25, 0.25], ["Li", "4a", 0, 0, 0], ["Ag", "4b", 0.5, 0.5, 0.5], ["F", "24e", 0.2468, 0, 0]], "relaxed_in": "r²SCAN", "starting_structure": "a calculated one from the Alexandria database"}, "ground_state": {"method": "r²SCAN", "program": "dft", "energy_above_hull_meV_per_atom": 0}, "notes_on_the_results": {"notes": ["By their coarse meshes of k-points, the list's energies can be several meV off.", "Spins are opposed in 2/3 of the Ag–Ag pairs at 5.77 Å and in none at 8.16 Å. The spins form alternating (100) layers, 4.1 Å apart.", "This is the lowest state found from four collinear starts. The list's distances and energies, per Ag, are from rougher runs with fewer k-points, on the structure relaxed from parallel spins. With the full k-points, and relaxed only where that promised a gain, this state lies 12.6 meV per Ag below parallel spins. Relaxing this order promised next to no gain, so its structure is the one to which the parallel start relaxed. In the list, the state at +570 is a metal.", "Without a U, the gap in r²SCAN of a compound with moments on an open d shell can be several times too narrow."]}}